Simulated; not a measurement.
{"formula": "BaMnFeF7", "space_group": "P2_1/c", "property": "infrared spectrum", "method": {"name": "r²SCAN+U (U = 1.7 eV on Mn and 2.5 eV on Fe), from the harmonic vibrations at Γ and the Born charges, with those charges from Berry phases, and with the electronic permittivity in HSE06", "program": "dft", "known_error": "In our tests of r²SCAN on 200 measured infrared and Raman lines of 41 crystals, half of the frequencies were within 1.6% and nine in ten within 7%, soft ones worst, but no intensity was compared with a measurement; none of those tests was on a magnet."}, "notes": ["In our tests HSE06's electronic permittivity was 5% below the measured one in MnO, and 7 to 25% below PBEsol+U's in four oxides.", "By symmetry, the optical modes are 30Ag + 30Bg, seen in Raman spectra alone; and 29Au + 28Bu, seen in infrared spectra alone.", "Only a few kinds of bond are examined in naming a mode's motion, so it may also stretch others.", "The lines are at their harmonic, transverse frequencies. Stability away from Γ wasn't calculated. Intensities are areas, averaged over directions and for a mole of the formula as it's written. A relative one has the largest as 100, and is null where symmetry forbids the line. Brackets give the direction of the field that is absorbed. Only the main shares of the kinetic energy are given.", "The remaining notes are on the crystal's structure and ground state.", "In our tests on five chlorides and bromides, the gap in r²SCAN with a U was up to 1.5 eV too narrow. We have tested no fluoride, whose gap may be several eV too narrow.", "r²SCAN+U can choose the wrong magnetic order, or give one to a crystal that really has none."], "caution": "Some of these results are doubtful; see the notes after them.", "values": {"infrared_active_lines": 57, "strongest_line_cm-1": 474, "its_intensity_km_per_mol": 361, "total_intensity_km_per_mol": 2773, "highest_polar_longitudinal_frequency_cm-1": 563, "lines": [{"frequency_cm-1": 28, "symmetry": "Au (∥ b)", "relative_intensity": 0, "raman_active": false, "kinetic_energy": "Ba 40%, F 35%"}, {"frequency_cm-1": 51, "symmetry": "Ag", "relative_intensity": null, "raman_active": true, "kinetic_energy": "Ba 71%, F 20%"}, {"frequency_cm-1": 54, "symmetry": "Ag", "relative_intensity": null, "raman_active": true, "kinetic_energy": "Ba 55%, F 33%"}, {"frequency_cm-1": 58, "symmetry": "Bg", "relative_intensity": null, "raman_active": true, "kinetic_energy": "Ba 89%"}, {"frequency_cm-1": 66, "symmetry": "Ag", "relative_intensity": null, "raman_active": true, "kinetic_energy": "F 56%, Ba 34%"}, {"frequency_cm-1": 67, "symmetry": "Bu (⊥ b)", "relative_intensity": 10, "raman_active": false, "kinetic_energy": "Ba 60%, F 24%"}, {"frequency_cm-1": 69, "symmetry": "Au (∥ b)", "relative_intensity": 2, "raman_active": false, "kinetic_energy": "F 45%, Ba 39%"}, {"frequency_cm-1": 77, "symmetry": "Au (∥ b)", "relative_intensity": 6, "raman_active": false, "kinetic_energy": "F 51%, Ba 24%"}, {"frequency_cm-1": 78, "symmetry": "Bu (⊥ b)", "relative_intensity": 11, "raman_active": false, "kinetic_energy": "Ba 64%, F 25%"}, {"frequency_cm-1": 80, "symmetry": "Ag", "relative_intensity": null, "raman_active": true, "kinetic_energy": "F 55%, Ba 18%, Mn 17%"}, {"frequency_cm-1": 80, "symmetry": "Bg", "relative_intensity": null, "raman_active": true, "kinetic_energy": "F 56%, Ba 32%"}, {"frequency_cm-1": 83, "symmetry": "Bu (⊥ b)", "relative_intensity": 15, "raman_active": false, "kinetic_energy": "Ba 52%, F 27%, Mn 15%"}, {"frequency_cm-1": 85, "symmetry": "Au (∥ b)", "relative_intensity": 5, "raman_active": false, "kinetic_energy": "F 39%, Ba 36%"}, {"frequency_cm-1": 86, "symmetry": "Bg", "relative_intensity": null, "raman_active": true, "kinetic_energy": "F 57%, Ba 23%, Fe 16%"}, {"frequency_cm-1": 88, "symmetry": "Ag", "relative_intensity": null, "raman_active": true, "kinetic_energy": "F 55%, Ba 36%"}, {"frequency_cm-1": 89, "symmetry": "Ag", "relative_intensity": null, "raman_active": true, "kinetic_energy": "F 54%, Ba 36%"}, {"frequency_cm-1": 93, "symmetry": "Bg", "relative_intensity": null, "raman_active": true, "kinetic_energy": "F 46%, Ba 39%"}, {"frequency_cm-1": 100, "symmetry": "Au (∥ b)", "relative_intensity": 2, "raman_active": false, "kinetic_energy": "F 87%"}, {"frequency_cm-1": 102, "symmetry": "Bg", "relative_intensity": null, "raman_active": true, "kinetic_energy": "Ba 67%, F 22%"}, {"frequency_cm-1": 102, "symmetry": "Bu (⊥ b)", "relative_intensity": 2, "raman_active": false, "kinetic_energy": "F 88%"}, {"frequency_cm-1": 107, "symmetry": "Au (∥ b)", "relative_intensity": 17, "raman_active": false, "kinetic_energy": "Ba 45%, F 37%"}, {"frequency_cm-1": 111, "symmetry": "Ag", "relative_intensity": null, "raman_active": true, "kinetic_energy": "F 64%"}, {"frequency_cm-1": 112, "symmetry": "Bg", "relative_intensity": null, "raman_active": true, "kinetic_energy": "F 72%, Ba 16%"}, {"frequency_cm-1": 112, "symmetry": "Bu (⊥ b)", "relative_intensity": 5, "raman_active": false, "kinetic_energy": "F 78%"}, {"frequency_cm-1": 113, "symmetry": "Au (∥ b)", "relative_intensity": 0, "raman_active": false, "kinetic_energy": "F 57%, Ba 28%"}, {"frequency_cm-1": 121, "symmetry": "Ag", "relative_intensity": null, "raman_active": true, "kinetic_energy": "F 44%, Mn 30%, Fe 15%"}, {"frequency_cm-1": 124, "symmetry": "Bu (⊥ b)", "relative_intensity": 14, "raman_active": false, "kinetic_energy": "F 66%, Mn 21%"}, {"frequency_cm-1": 125, "symmetry": "Bg", "relative_intensity": null, "raman_active": true, "kinetic_energy": "F 68%, Mn 25%"}, {"frequency_cm-1": 128, "symmetry": "Bg", "relative_intensity": null, "raman_active": true, "kinetic_energy": "F 67%, Fe 24%"}, {"frequency_cm-1": 129, "symmetry": "Au (∥ b)", "relative_intensity": 3, "raman_active": false, "kinetic_energy": "F 60%, Ba 24%"}, {"frequency_cm-1": 130, "symmetry": "Ag", "relative_intensity": null, "raman_active": true, "kinetic_energy": "F 76%"}, {"frequency_cm-1": 139, "symmetry": "Ag", "relative_intensity": null, "raman_active": true, "kinetic_energy": "F 75%"}, {"frequency_cm-1": 140, "symmetry": "Bg", "relative_intensity": null, "raman_active": true, "kinetic_energy": "F 75%"}, {"frequency_cm-1": 141, "symmetry": "Bu (⊥ b)", "relative_intensity": 11, "raman_active": false, "kinetic_energy": "F 64%, Fe 25%"}, {"frequency_cm-1": 145, "symmetry": "Au (∥ b)", "relative_intensity": 0, "raman_active": false, "kinetic_energy": "F 94%"}, {"frequency_cm-1": 146, "symmetry": "Au (∥ b)", "relative_intensity": 2, "raman_active": false, "kinetic_energy": "F 69%, Mn 19%"}, {"frequency_cm-1": 155, "symmetry": "Bg", "relative_intensity": null, "raman_active": true, "kinetic_energy": "F 84%"}, {"frequency_cm-1": 157, "symmetry": "Bu (⊥ b)", "relative_intensity": 0, "raman_active": false, "kinetic_energy": "F 84%"}, {"frequency_cm-1": 159, "symmetry": "Bg", "relative_intensity": null, "raman_active": true, "kinetic_energy": "F 50%, Mn 27%, Fe 19%"}, {"frequency_cm-1": 163, "symmetry": "Bu (⊥ b)", "relative_intensity": 5, "raman_active": false, "kinetic_energy": "F 57%, Mn 27%"}, {"frequency_cm-1": 170, "symmetry": "Bg", "relative_intensity": null, "raman_active": true, "kinetic_energy": "F 69%, Mn 19%"}, {"frequency_cm-1": 170, "symmetry": "Bu (⊥ b)", "relative_intensity": 7, "raman_active": false, "kinetic_energy": "F 79%"}, {"frequency_cm-1": 171, "symmetry": "Ag", "relative_intensity": null, "raman_active": true, "kinetic_energy": "F 85%"}, {"frequency_cm-1": 177, "symmetry": "Au (∥ b)", "relative_intensity": 2, "raman_active": false, "kinetic_energy": "F 60%, Mn 28%"}, {"frequency_cm-1": 178, "symmetry": "Bu (⊥ b)", "relative_intensity": 4, "raman_active": false, "kinetic_energy": "F 68%, Mn 23%"}, {"frequency_cm-1": 183, "symmetry": "Bg", "relative_intensity": null, "raman_active": true, "kinetic_energy": "F 74%, Mn 19%"}, {"frequency_cm-1": 184, "symmetry": "Ag", "relative_intensity": null, "raman_active": true, "kinetic_energy": "F 56%, Mn 41%"}, {"frequency_cm-1": 187, "symmetry": "Ag", "relative_intensity": null, "raman_active": true, "kinetic_energy": "F 67%, Mn 20%"}, {"frequency_cm-1": 191, "symmetry": "Au (∥ b)", "relative_intensity": 3, "raman_active": false, "kinetic_energy": "F 66%, Mn 16%"}, {"frequency_cm-1": 207, "symmetry": "Bu (⊥ b)", "relative_intensity": 3, "raman_active": false, "kinetic_energy": "F 97%"}, {"frequency_cm-1": 209, "symmetry": "Au (∥ b)", "relative_intensity": 16, "raman_active": false, "kinetic_energy": "F 80%, Mn 18%"}, {"frequency_cm-1": 209, "symmetry": "Bg", "relative_intensity": null, "raman_active": true, "kinetic_energy": "F 52%, Mn 37%"}, {"frequency_cm-1": 211, "symmetry": "Ag", "relative_intensity": null, "raman_active": true, "kinetic_energy": "F 74%, Mn 18%"}, {"frequency_cm-1": 217, "symmetry": "Bu (⊥ b)", "relative_intensity": 2, "raman_active": false, "kinetic_energy": "F 82%"}, {"frequency_cm-1": 218, "symmetry": "Au (∥ b)", "relative_intensity": 2, "raman_active": false, "kinetic_energy": "F 95%"}, {"frequency_cm-1": 223, "symmetry": "Ag", "relative_intensity": null, "raman_active": true, "kinetic_energy": "F 64%, Mn 32%"}, {"frequency_cm-1": 233, "symmetry": "Ag", "relative_intensity": null, "raman_active": true, "kinetic_energy": "F 87%"}, {"frequency_cm-1": 234, "symmetry": "Au (∥ b)", "relative_intensity": 9, "raman_active": false, "kinetic_energy": "F 71%, Mn 17%"}, {"frequency_cm-1": 234, "symmetry": "Bg", "relative_intensity": null, "raman_active": true, "kinetic_energy": "F 68%, Mn 25%"}, {"frequency_cm-1": 235, "symmetry": "Bu (⊥ b)", "relative_intensity": 17, "raman_active": false, "kinetic_energy": "F 86%"}, {"frequency_cm-1": 239, "symmetry": "Bg", "relative_intensity": null, "raman_active": true, "kinetic_energy": "F 76%"}, {"frequency_cm-1": 239, "symmetry": "Bu (⊥ b)", "relative_intensity": 22, "raman_active": false, "kinetic_energy": "F 52%, Mn 32%, Fe 17%"}, {"frequency_cm-1": 243, "symmetry": "Au (∥ b)", "relative_intensity": 7, "raman_active": false, "kinetic_energy": "F 61%, Fe 31%"}, {"frequency_cm-1": 244, "symmetry": "Bg", "relative_intensity": null, "raman_active": true, "kinetic_energy": "F 82%"}, {"frequency_cm-1": 251, "symmetry": "Ag", "relative_intensity": null, "raman_active": true, "kinetic_energy": "F 84%"}, {"frequency_cm-1": 255, "symmetry": "Au (∥ b)", "relative_intensity": 0, "raman_active": false, "kinetic_energy": "F 81%"}, {"frequency_cm-1": 257, "symmetry": "Bg", "relative_intensity": null, "raman_active": true, "kinetic_energy": "F 87%"}, {"frequency_cm-1": 262, "symmetry": "Ag", "relative_intensity": null, "raman_active": true, "kinetic_energy": "F 84%"}, {"frequency_cm-1": 262, "symmetry": "Bu (⊥ b)", "relative_intensity": 7, "raman_active": false, "kinetic_energy": "F 86%"}, {"frequency_cm-1": 274, "symmetry": "Au (∥ b)", "relative_intensity": 0, "raman_active": false, "kinetic_energy": "F 94%"}, {"frequency_cm-1": 275, "symmetry": "Bu (⊥ b)", "relative_intensity": 48, "raman_active": false, "kinetic_energy": "F 84%"}, {"frequency_cm-1": 281, "symmetry": "Bg", "relative_intensity": null, "raman_active": true, "kinetic_energy": "F 87%"}, {"frequency_cm-1": 283, "symmetry": "Ag", "relative_intensity": null, "raman_active": true, "kinetic_energy": "F 83%"}, {"frequency_cm-1": 288, "symmetry": "Ag", "relative_intensity": null, "raman_active": true, "kinetic_energy": "F 79%"}, {"frequency_cm-1": 290, "symmetry": "Au (∥ b)", "relative_intensity": 0, "raman_active": false, "kinetic_energy": "F 85%"}, {"frequency_cm-1": 293, "symmetry": "Bu (⊥ b)", "relative_intensity": 26, "raman_active": false, "kinetic_energy": "F 77%, Fe 22%"}, {"frequency_cm-1": 297, "symmetry": "Bu (⊥ b)", "relative_intensity": 2, "raman_active": false, "kinetic_energy": "F 81%"}, {"frequency_cm-1": 303, "symmetry": "Bg", "relative_intensity": null, "raman_active": true, "kinetic_energy": "F 90%"}, {"frequency_cm-1": 304, "symmetry": "Ag", "relative_intensity": null, "raman_active": true, "kinetic_energy": "F 84%"}, {"frequency_cm-1": 314, "symmetry": "Bg", "relative_intensity": null, "raman_active": true, "kinetic_energy": "F 89%"}, {"frequency_cm-1": 315, "symmetry": "Au (∥ b)", "relative_intensity": 31, "raman_active": false, "kinetic_energy": "F 70%, Fe 18%"}, {"frequency_cm-1": 325, "symmetry": "Au (∥ b)", "relative_intensity": 11, "raman_active": false, "kinetic_energy": "F 73%, Fe 18%"}, {"frequency_cm-1": 327, "symmetry": "Bg", "relative_intensity": null, "raman_active": true, "kinetic_energy": "F 61%, Mn 21%, Fe 17%"}, {"frequency_cm-1": 329, "symmetry": "Ag", "relative_intensity": null, "raman_active": true, "kinetic_energy": "F 66%, Fe 17%, Mn 17%"}, {"frequency_cm-1": 331, "symmetry": "Bu (⊥ b)", "relative_intensity": 34, "raman_active": false, "kinetic_energy": "F 65%, Mn 28%"}, {"frequency_cm-1": 339, "symmetry": "Bg", "relative_intensity": null, "raman_active": true, "kinetic_energy": "F 87%"}, {"frequency_cm-1": 343, "symmetry": "Bu (⊥ b)", "relative_intensity": 0, "raman_active": false, "kinetic_energy": "F 85%"}, {"frequency_cm-1": 348, "symmetry": "Ag", "relative_intensity": null, "raman_active": true, "kinetic_energy": "F 70%, Fe 15%"}, {"frequency_cm-1": 351, "symmetry": "Au (∥ b)", "relative_intensity": 9, "raman_active": false, "kinetic_energy": "F 81%"}, {"frequency_cm-1": 366, "symmetry": "Au (∥ b)", "relative_intensity": 32, "raman_active": false, "kinetic_energy": "F 77%, Mn 21%"}, {"frequency_cm-1": 371, "symmetry": "Ag", "relative_intensity": null, "raman_active": true, "kinetic_energy": "F 94%", "motion": "stretches Fe–F"}, {"frequency_cm-1": 376, "symmetry": "Bu (⊥ b)", "relative_intensity": 16, "raman_active": false, "kinetic_energy": "F 77%, Mn 21%"}, {"frequency_cm-1": 380, "symmetry": "Au (∥ b)", "relative_intensity": 8, "raman_active": false, "kinetic_energy": "F 93%", "motion": "stretches Fe–F"}, {"frequency_cm-1": 387, "symmetry": "Bg", "relative_intensity": null, "raman_active": true, "kinetic_energy": "F 94%"}, {"frequency_cm-1": 393, "symmetry": "Bu (⊥ b)", "relative_intensity": 4, "raman_active": false, "kinetic_energy": "F 94%", "motion": "stretches Fe–F"}, {"frequency_cm-1": 393, "symmetry": "Ag", "relative_intensity": null, "raman_active": true, "kinetic_energy": "F 90%"}, {"frequency_cm-1": 396, "symmetry": "Bg", "relative_intensity": null, "raman_active": true, "kinetic_energy": "F 94%", "motion": "stretches Fe–F"}, {"frequency_cm-1": 398, "symmetry": "Ag", "relative_intensity": null, "raman_active": true, "kinetic_energy": "F 86%"}, {"frequency_cm-1": 401, "symmetry": "Bu (⊥ b)", "relative_intensity": 29, "raman_active": false, "kinetic_energy": "F 94%", "motion": "stretches Fe–F"}, {"frequency_cm-1": 420, "symmetry": "Bg", "relative_intensity": null, "raman_active": true, "kinetic_energy": "F 84%"}, {"frequency_cm-1": 433, "symmetry": "Au (∥ b)", "relative_intensity": 1, "raman_active": false, "kinetic_energy": "F 85%", "motion": "stretches Fe–F"}, {"frequency_cm-1": 452, "symmetry": "Bg", "relative_intensity": null, "raman_active": true, "kinetic_energy": "F 72%, Fe 27%", "motion": "stretches Fe–F"}, {"frequency_cm-1": 454, "symmetry": "Bu (⊥ b)", "relative_intensity": 94, "raman_active": false, "kinetic_energy": "F 70%, Fe 29%", "motion": "stretches Fe–F"}, {"frequency_cm-1": 456, "symmetry": "Au (∥ b)", "relative_intensity": 64, "raman_active": false, "kinetic_energy": "F 74%, Fe 26%", "motion": "stretches Fe–F"}, {"frequency_cm-1": 457, "symmetry": "Ag", "relative_intensity": null, "raman_active": true, "kinetic_energy": "F 74%, Fe 26%", "motion": "stretches Fe–F"}, {"frequency_cm-1": 474, "symmetry": "Bu (⊥ b)", "relative_intensity": 100, "raman_active": false, "kinetic_energy": "F 74%, Fe 26%", "motion": "stretches Fe–F"}, {"frequency_cm-1": 474, "symmetry": "Au (∥ b)", "relative_intensity": 23, "raman_active": false, "kinetic_energy": "F 71%, Fe 29%", "motion": "stretches Fe–F"}, {"frequency_cm-1": 482, "symmetry": "Ag", "relative_intensity": null, "raman_active": true, "kinetic_energy": "F 74%, Fe 25%", "motion": "stretches Fe–F"}, {"frequency_cm-1": 487, "symmetry": "Ag", "relative_intensity": null, "raman_active": true, "kinetic_energy": "F 70%, Fe 30%", "motion": "stretches Fe–F"}, {"frequency_cm-1": 500, "symmetry": "Au (∥ b)", "relative_intensity": 10, "raman_active": false, "kinetic_energy": "F 77%, Fe 22%", "motion": "stretches Fe–F"}, {"frequency_cm-1": 506, "symmetry": "Bg", "relative_intensity": null, "raman_active": true, "kinetic_energy": "F 68%, Fe 31%", "motion": "stretches Fe–F"}, {"frequency_cm-1": 522, "symmetry": "Bu (⊥ b)", "relative_intensity": 5, "raman_active": false, "kinetic_energy": "F 94%", "motion": "stretches Fe–F"}, {"frequency_cm-1": 523, "symmetry": "Ag", "relative_intensity": null, "raman_active": true, "kinetic_energy": "F 98%", "motion": "stretches Fe–F"}, {"frequency_cm-1": 525, "symmetry": "Bg", "relative_intensity": null, "raman_active": true, "kinetic_energy": "F 87%", "motion": "stretches Fe–F"}, {"frequency_cm-1": 526, "symmetry": "Au (∥ b)", "relative_intensity": 1, "raman_active": false, "kinetic_energy": "F 96%", "motion": "stretches Fe–F"}, {"frequency_cm-1": 528, "symmetry": "Bg", "relative_intensity": null, "raman_active": true, "kinetic_energy": "F 75%, Fe 25%", "motion": "stretches Fe–F"}, {"frequency_cm-1": 541, "symmetry": "Bu (⊥ b)", "relative_intensity": 6, "raman_active": false, "kinetic_energy": "F 72%, Fe 27%", "motion": "stretches Fe–F"}]}, "structure": {"cell": {"a": 5.513, "b": 10.99, "c": 9.16, "beta": 94.55}, "sites": [["Ba", "4e", 0.2277, 0.1678, 0.0411], ["Mn", "4e", 0.188, 0.5642, 0.1197], ["Fe", "4e", 0.3058, 0.6214, 0.7349], ["F", "4e", 0.013, 0.5185, 0.7176], ["F", "4e", 0.0988, 0.735, 0.2129], ["F", "4e", 0.1423, 0.1, 0.5076], ["F", "4e", 0.2871, 0.5961, 0.5235], ["F", "4e", 0.3433, 0.6471, 0.9429], ["F", "4e", 0.4056, 0.2151, 0.7841], ["F", "4e", 0.4922, 0.0296, 0.2531]], "relaxed_in": "r²SCAN+U (U = 1.7 eV on Mn and 2.5 eV on Fe)", "starting_structure": "a measured one from the Crystallography Open Database"}, "ground_state": {"method": "r²SCAN+U", "program": "dft", "energy_above_hull_meV_per_atom": 0, "magnetic_order": "ferrimagnetic"}, "notes_on_the_results": {"notes": ["The second strongest line, at 454 cm⁻¹, is 94% as strong as the strongest, so a small error could make them change places.", "The Born charges, as means over directions and each element's atoms, are 2.70 for Ba, 2.36 for Mn, 3.36 for Fe and −1.20 for F. A line's dipole needn't follow from the mean Born charges, since their principal values run from −1.86 to −0.67 for F."]}, "run_times": {"this_property": ["r²SCAN+U finite-difference Γ-point phonons with their ground state (40 atoms, 36 k-points, spin-polarised): 26 min on 16 vCPUs (AMD EPYC).", "r²SCAN+U single point with Berry-phase polarisation, 61 runs (40 atoms, 72 k-points, spin-polarised): 40 s to 2.1 min each on 16 vCPUs, summing to 94 min.", "HSE06 single point (40 atoms, 8 k-points, spin-polarised): 63 s on 16 vCPUs (AMD EPYC).", "HSE06 DFPT permittivity and Born charges with their ground state (40 atoms, 8 k-points, further k-points of its own for the field's response, spin-polarised): 13 min on 32 vCPUs (AMD EPYC).", "Together these used 39 vCPU-hours."]}}